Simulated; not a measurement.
{"formula": "Ge", "space_group": "Fd-3m", "property": "the gap in a hybrid made for molecules, with unscreened exchange at long range", "method": {"name": "a long-range corrected hybrid, starting from the crystal as relaxed in r²SCAN", "program": "dft", "settings": {"hybrid": "LC-wPBE"}, "run_in": "LC-ωPBE", "as_run": ["The DFT code calculated the crystal as relaxed in r²SCAN, with no atom moved, in LC-ωPBE, which has no exact exchange at short range and 100% at long range, on PBE."], "in_general": "CAM-B3LYP (Yanai et al., 2004) and LC-ωPBE (Vydrov and Scuseria, 2006) lack a crystal's screening. Spin–orbit coupling and zero-point motion are left out. Allowing for those, in our tests CAM-B3LYP's gaps were 1 to 3 eV too wide in semiconductors and main-group oxides, and LC-ωPBE's 4 to 5, reaching 5 and 7 with partly filled d shells. CAM-B3LYP was within about 1 eV in alkali halides and alkaline-earth fluorides. The DFT code gives the levels and the moments. Our own scripts find the band edges, taking levels between the k-mesh's points from a like hybrid of shorter range."}, "notes": ["The DFT code calculated the crystal as relaxed in r²SCAN, with no atom moved, in LC-ωPBE, which has no exact exchange at short range and 100% at long range, on PBE."], "structure": {"origin_choice": 2, "cell": {"a": 5.673}, "sites": [["Ge", "8a", 0.125, 0.125, 0.125]], "relaxed_in": "r²SCAN", "starting_structure": "a measured one from the Crystallography Open Database"}, "values": {"band_gap_by_LC-ωPBE_in_eV": 4.74}, "notes_on_the_results": {"notes": ["Band gap (LC-ωPBE): 4.74 eV, indirect, from Γ to L. The least direct gap is 4.89 eV, at Γ. r²SCAN's own gap is 0.37 eV, and direct."]}, "run_times": {"this_calculation": ["LC-ωPBE single point (2 atoms, 7×7×7 k-mesh): 31 s on 16 vCPUs (Intel Xeon).", "The DFT code, double-range-separated hybrid single point with band energies (2 atoms, 7×7×7 k-mesh, bands at 3 k-points): 30 s on 16 vCPUs (Intel Xeon).", "Together these used 16 vCPU-minutes."]}}